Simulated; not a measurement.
{"series": "Core levels after a step on amorphous Ta₂O₅ with 4.7 OH per nm²: first M(NMe₂)₄ binds at O–H and loses NMe₂ as HNMe₂; and in this step the grafted group loses NMe₂ as HNMe₂ to another O–H", "what_changes": "the central atom M", "about": "These values are gathered from the members' own records, and the series may have further members that aren't given here. A pair of members is compared in the methods that have both. The methods disagree on it if two put it in opposite orders, each by more than any stated margin, and it's otherwise too close to tell if one is within that margin. Signs are counted likewise. A percentage is null where the mean size is within the margin. Agreement between methods doesn't show that they're right.", "quantities": [{"quantity": "N 1s binding energy from the clean face's vacuum level, in eV", "methods_and_checks": ["Plane-wave PAW DFT in VASP 6.6.1, as the difference of total energies with and without a core hole, corrected on a surface for the hole's periodic images. Each functional takes the same structure, which r²SCAN+rVV10 in our DFT code relaxed, mostly from a learned potential's proposal. Each element's binding energies are tied to one measured line, so the functionals' agreement on their size shows little, and it's their changes between members that test them. The runs have a frozen core, and on our test molecules r²SCAN's 2p shifts of Al, Si, P and S were on average 6 to 7% larger than all-electron PySCF's, by up to 0.6 eV, and some metals' were off by as large a share or more. A small shift whose initial- and final-state parts nearly cancel can be off by a larger one. A member with unlike atoms of an element gives the sort that its note names. Unless the quantity names an element, that atom can be of another element from one member to the next, as the one that binds comes first. Outside metals each face has its own zero, its vacuum level, so a change of binding energy between faces includes that of their potentials, and spectra wouldn't show it as it stands. Members can differ in their site and coverage, and their own records have the known errors."], "members": [{"member": "Hf", "note": "1s of N in C4H12HfN2, bonded to 2 C and Hf; its sort is unchecked against measurements", "r²SCAN": 402.6, "HSE06": 402.64, "PBEsol": 402.74}, {"member": "Ti", "note": "1s of N in C4H12N2Ti, bonded to 2 C and Ti; its sort is unchecked against measurements", "r²SCAN": 402.32, "HSE06": 402.38, "PBEsol": 402.47}], "agreement": {"margin": 0.1, "all methods": {"on_each_member's_sign": {"agree": 2, "disagree": 0}, "on_each_pair's_order": {"agree": 1, "disagree": 0}}, "HSE06 against r²SCAN": {"on_each_member's_sign": {"agree": 2, "disagree": 0}, "on_each_pair's_order": {"agree": 1, "disagree": 0}, "mean_difference": 0.05, "mean_absolute_difference_as_percent_of_the_mean_size": 0.0, "mean_absolute_difference_in_changes_between_members_as_percent_of_their_mean_size": 7.1}, "PBEsol against r²SCAN": {"on_each_member's_sign": {"agree": 2, "disagree": 0}, "on_each_pair's_order": {"agree": 1, "disagree": 0}, "mean_difference": 0.145, "mean_absolute_difference_as_percent_of_the_mean_size": 0.0, "mean_absolute_difference_in_changes_between_members_as_percent_of_their_mean_size": 3.6}}}, {"quantity": "C 1s binding energy from the clean face's vacuum level, in eV", "methods_and_checks": ["Plane-wave PAW DFT in VASP 6.6.1, as the difference of total energies with and without a core hole, corrected on a surface for the hole's periodic images. Each functional takes the same structure, which r²SCAN+rVV10 in our DFT code relaxed, mostly from a learned potential's proposal. Each element's binding energies are tied to one measured line, so the functionals' agreement on their size shows little, and it's their changes between members that test them. The runs have a frozen core, and on our test molecules r²SCAN's 2p shifts of Al, Si, P and S were on average 6 to 7% larger than all-electron PySCF's, by up to 0.6 eV, and some metals' were off by as large a share or more. A small shift whose initial- and final-state parts nearly cancel can be off by a larger one. A member with unlike atoms of an element gives the sort that its note names. Unless the quantity names an element, that atom can be of another element from one member to the next, as the one that binds comes first. Outside metals each face has its own zero, its vacuum level, so a change of binding energy between faces includes that of their potentials, and spectra wouldn't show it as it stands. Members can differ in their site and coverage, and their own records have the known errors."], "members": [{"member": "Hf", "note": "1s of C in C4H12HfN2, bonded to 3 H and N; its sort is unchecked against measurements", "r²SCAN": 290.53, "HSE06": 290.59, "PBEsol": 290.48}, {"member": "Ti", "note": "1s of C in C4H12N2Ti, bonded to 3 H and N; its sort is unchecked against measurements", "r²SCAN": 289.99, "HSE06": 290.01, "PBEsol": 289.94}], "agreement": {"margin": 0.1, "all methods": {"on_each_member's_sign": {"agree": 2, "disagree": 0}, "on_each_pair's_order": {"agree": 1, "disagree": 0}}, "HSE06 against r²SCAN": {"on_each_member's_sign": {"agree": 2, "disagree": 0}, "on_each_pair's_order": {"agree": 1, "disagree": 0}, "mean_difference": 0.04, "mean_absolute_difference_as_percent_of_the_mean_size": 0.0, "mean_absolute_difference_in_changes_between_members_as_percent_of_their_mean_size": 7.4}, "PBEsol against r²SCAN": {"on_each_member's_sign": {"agree": 2, "disagree": 0}, "on_each_pair's_order": {"agree": 1, "disagree": 0}, "mean_difference": -0.05, "mean_absolute_difference_as_percent_of_the_mean_size": 0.0, "mean_absolute_difference_in_changes_between_members_as_percent_of_their_mean_size": 0.0}}}, {"quantity": "shift from the substrate's own line, of a surface atom that the species has changed, in eV", "methods_and_checks": ["Plane-wave PAW DFT in VASP 6.6.1, as the difference of total energies with and without a core hole, corrected on a surface for the hole's periodic images. Each functional takes the same structure, which r²SCAN+rVV10 in our DFT code relaxed, mostly from a learned potential's proposal. Each element's binding energies are tied to one measured line, so the functionals' agreement on their size shows little, and it's their changes between members that test them. The runs have a frozen core, and on our test molecules r²SCAN's 2p shifts of Al, Si, P and S were on average 6 to 7% larger than all-electron PySCF's, by up to 0.6 eV, and some metals' were off by as large a share or more. A small shift whose initial- and final-state parts nearly cancel can be off by a larger one. A member with unlike atoms of an element gives the sort that its note names. Unless the quantity names an element, that atom can be of another element from one member to the next, as the one that binds comes first. Outside metals each face has its own zero, its vacuum level, so a change of binding energy between faces includes that of their potentials, and spectra wouldn't show it as it stands. Members can differ in their site and coverage, and their own records have the known errors."], "members": [{"member": "Hf", "note": "1s of surface O bonded to Ta, and to Hf of the species; its sort is unchecked against measurements", "r²SCAN": -0.63, "HSE06": -0.69, "PBEsol": -0.63}, {"member": "Ti", "note": "1s of surface O bonded to Ta, and to Ti of the species; its sort is unchecked against measurements", "r²SCAN": -0.78, "HSE06": -0.85, "PBEsol": -0.77}], "agreement": {"margin": 0.1, "all methods": {"on_each_member's_sign": {"agree": 2, "disagree": 0}, "on_each_pair's_order": {"agree": 1, "disagree": 0}}, "HSE06 against r²SCAN": {"on_each_member's_sign": {"agree": 2, "disagree": 0}, "on_each_pair's_order": {"agree": 1, "disagree": 0}, "mean_difference": -0.065, "mean_absolute_difference_as_percent_of_the_mean_size": 9.2, "mean_absolute_difference_in_changes_between_members_as_percent_of_their_mean_size": 6.7}, "PBEsol against r²SCAN": {"on_each_member's_sign": {"agree": 2, "disagree": 0}, "on_each_pair's_order": {"agree": 1, "disagree": 0}, "mean_difference": 0.005, "mean_absolute_difference_as_percent_of_the_mean_size": 0.7, "mean_absolute_difference_in_changes_between_members_as_percent_of_their_mean_size": 6.7}}}]}